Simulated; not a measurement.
{"conductor": "RuAl (CsCl type)", "space_group": "Pm-3m (221)", "shape": "a free-standing (110) film", "atoms_in_the_bare_cut's_repeat": "Al7Ru7", "nominal_thickness_nm_at_r²SCAN's_lattice": 1.48, "series": ["The (110) films of RuAl (CsCl type)"], "about": "The ballistic conductance counts the channels that are open along the current, with the atoms at rest. It's the most that this perfect periodic structure could pass, with ideal contacts, and isn't a resistivity: a real line conducts far less once it's longer than a mean free path, and roughness can scatter its surface's states most.", "method": "Plane-wave PAW DFT in VASP, in r²SCAN, PBEsol, RPBE and PBEsol+SOC, at 450 eV, with the datasets Al and Ru_pv, about 15 Å of vacuum and no dipole correction. The structure is r²SCAN's, and in PBEsol and RPBE it's scaled evenly to that method's own bulk volume, without being relaxed again. PBEsol+SOC adds spin–orbit coupling to PBEsol's converged potential, without further self-consistency. The self-consistent run, which gives the work function, has a Gaussian smearing of 0.06 eV, and k-points that span 60 Å or more. In its fixed potential we took the bands and their slopes at 176 k-points in r²SCAN. Our own script then continued each level linearly across its cell of that mesh, found the chemical potential at 300 K, and averaged the number of open channels over the electrons' energies. The bulk's values are calculated likewise, along the same direction. The nominal thickness is that of a layer that holds the conductor's atoms at the bulk's mean volume for an atom. The excess energy is at 0 K, over as much of the bulk crystal as its atoms make. 1 fΩ m² is 10⁻¹⁵ Ω m², and one quantum is 77.5 µS.", "structure_found_by": "It's a flat cut through the crystal. It keeps r²SCAN's bulk lattice along its plane, in the shortest repeat. PBEsol relaxed all its atoms, both as cut and from a shaken start with no symmetry. The shaken one ended no lower, to within 6 meV, so r²SCAN then relaxed the other. Longer repeats and other packings weren't searched, so it needn't be the lowest form, and a real film might reconstruct or break up. r²SCAN's relaxation has 0.1 eV of smearing, and k-points that span 40 Å or more. With those it also tried a start with parallel moments and one with mixed signs. The cell is 0.004 eV lower with moments, so it was relaxed again with them, and the other methods start from those. Each method's final run also started from larger moments, whose state is taken, with no further relaxation, if it's over 3 meV lower. Another magnetic order may be lower still.", "tests": "Our sums gave free electrons' exact conductance within 1% in one, two and three dimensions, but they can miscount at a node or a small gap, usually upwards, unless the mesh there is very fine. Several metals' bulk conductances are within about 1% of those that a second code, our DFT code, gave by another method, and CoSi's and CuAl2's within 3%. A finer mesh moved most tested bulks' by at most about 1%. In seven films, of Cu, Ru, Mo, NiAl, MoP, CoSi and NbAs, a cutoff of 600 eV, 5 Å more vacuum, denser k-points or a finer mesh for the bands moved r²SCAN's conductance by at most 1.1%, its excess energy by 0.4% and its work function by 0.03 eV (0.7%). ", "lab_check": "The conductance hasn't been checked against measurements. The work functions missed our check, on 24 clean faces of ten elements, in films of 1.5 nm or more, against Derry, Kern and Worth's recommended values (as arXiv:1902.07811 quotes them). On average r²SCAN's were 0.28 eV (5.9%) off, PBEsol's 0.20 eV (4.2%) and RPBE's 0.41 eV (8.7%), mostly too low, where our mark was 5%. Their changes between faces were 38 to 43% off, against a mark of 35%, though about 89% had the right sign.", "doubts": ["Some of these results are doubtful; see the notes after them."], "results": {"r²SCAN": {"ballistic_conductance_along": {"[001]": {"in_quanta_of_2e2_over_h_per_nm_of_width": 21.0, "per_area_of_the_cross_section_per_fOhm_m2": 1.1, "the_bulk's_per_fOhm_m2": 1.27, "over_the_bulk's": 0.869, "quanta_with_the_chemical_potential_shifted_by_eV": {"-0.2": 23.3, "-0.1": 22.4, "+0.1": 19.8, "+0.2": 18.5}, "percent_in_the_up_spin": 51, "conductivity_over_the_bulk's_if_all_states_had_one_lifetime": 0.722}, "[1-10]": {"in_quanta_of_2e2_over_h_per_nm_of_width": 16.7, "per_area_of_the_cross_section_per_fOhm_m2": 0.878, "the_bulk's_per_fOhm_m2": 1.36, "over_the_bulk's": 0.645, "quanta_with_the_chemical_potential_shifted_by_eV": {"-0.2": 19.0, "-0.1": 17.7, "+0.1": 15.4, "+0.2": 14.2}, "percent_in_the_up_spin": 48, "conductivity_over_the_bulk's_if_all_states_had_one_lifetime": 0.539}}, "density_of_states_at_the_chemical_potential_per_eV_and_atom_of_the_conductor": 0.747, "the_bulk's_density_of_states": 0.773, "work_function_eV": 4.78, "excess_energy_eV_per_atom": 0.273, "excess_energy_per_nominal_surface_J_m2": 2.44, "moments_in_the_atoms'_spheres_muB": {"least": -0.07, "most": 0.27, "sum": 0.47}}, "PBEsol": {"lengths_scaled_by": 0.9978, "ballistic_conductance_along": {"[001]": {"in_quanta_of_2e2_over_h_per_nm_of_width": 21.5, "per_area_of_the_cross_section_per_fOhm_m2": 1.13, "the_bulk's_per_fOhm_m2": 1.28, "over_the_bulk's": 0.882, "quanta_with_the_chemical_potential_shifted_by_eV": {"-0.2": 23.8, "-0.1": 22.6, "+0.1": 21.2, "+0.2": 19.8}, "conductivity_over_the_bulk's_if_all_states_had_one_lifetime": 0.718}, "[1-10]": {"in_quanta_of_2e2_over_h_per_nm_of_width": 17.2, "per_area_of_the_cross_section_per_fOhm_m2": 0.903, "the_bulk's_per_fOhm_m2": 1.37, "over_the_bulk's": 0.659, "quanta_with_the_chemical_potential_shifted_by_eV": {"-0.2": 19.2, "-0.1": 18.0, "+0.1": 15.9, "+0.2": 14.3}, "conductivity_over_the_bulk's_if_all_states_had_one_lifetime": 0.534}}, "density_of_states_at_the_chemical_potential_per_eV_and_atom_of_the_conductor": 0.808, "the_bulk's_density_of_states": 0.794, "work_function_eV": 4.81, "excess_energy_eV_per_atom": 0.283, "excess_energy_per_nominal_surface_J_m2": 2.53, "moments_in_the_atoms'_spheres_muB": "none"}, "RPBE": {"lengths_scaled_by": 1.0125, "ballistic_conductance_along": {"[001]": {"in_quanta_of_2e2_over_h_per_nm_of_width": 20.7, "per_area_of_the_cross_section_per_fOhm_m2": 1.07, "the_bulk's_per_fOhm_m2": 1.24, "over_the_bulk's": 0.866, "quanta_with_the_chemical_potential_shifted_by_eV": {"-0.2": 24.0, "-0.1": 22.8, "+0.1": 20.7, "+0.2": 18.4}, "conductivity_over_the_bulk's_if_all_states_had_one_lifetime": 0.685}, "[1-10]": {"in_quanta_of_2e2_over_h_per_nm_of_width": 16.8, "per_area_of_the_cross_section_per_fOhm_m2": 0.869, "the_bulk's_per_fOhm_m2": 1.33, "over_the_bulk's": 0.655, "quanta_with_the_chemical_potential_shifted_by_eV": {"-0.2": 19.0, "-0.1": 17.8, "+0.1": 15.6, "+0.2": 13.6}, "conductivity_over_the_bulk's_if_all_states_had_one_lifetime": 0.543}}, "density_of_states_at_the_chemical_potential_per_eV_and_atom_of_the_conductor": 0.862, "the_bulk's_density_of_states": 0.855, "work_function_eV": 4.57, "excess_energy_eV_per_atom": 0.237, "excess_energy_per_nominal_surface_J_m2": 2.06, "moments_in_the_atoms'_spheres_muB": "none"}, "PBEsol+SOC": {"lengths_scaled_by": 0.9978, "ballistic_conductance_along": {"[001]": {"in_quanta_of_2e2_over_h_per_nm_of_width": 20.9, "per_area_of_the_cross_section_per_fOhm_m2": 1.1, "the_bulk's_per_fOhm_m2": 1.26, "over_the_bulk's": 0.871, "quanta_with_the_chemical_potential_shifted_by_eV": {"-0.2": 22.6, "-0.1": 21.9, "+0.1": 20.6, "+0.2": 19.2}, "conductivity_over_the_bulk's_if_all_states_had_one_lifetime": 0.705}, "[1-10]": {"in_quanta_of_2e2_over_h_per_nm_of_width": 15.6, "per_area_of_the_cross_section_per_fOhm_m2": 0.821, "the_bulk's_per_fOhm_m2": 1.34, "over_the_bulk's": 0.615, "quanta_with_the_chemical_potential_shifted_by_eV": {"-0.2": 17.9, "-0.1": 16.6, "+0.1": 14.8, "+0.2": 13.7}, "conductivity_over_the_bulk's_if_all_states_had_one_lifetime": 0.501}}, "density_of_states_at_the_chemical_potential_per_eV_and_atom_of_the_conductor": 0.794, "the_bulk's_density_of_states": 0.787}}, "agreement_on_the_conductance_per_area": {"[001]": {"range_across_methods_as_percent_of_their_mean": 5, "it_is": "below the bulk's in every method"}, "[1-10]": {"range_across_methods_as_percent_of_their_mean": 9, "it_is": "below the bulk's in every method"}}, "inside_the_film": {"about": "In r²SCAN. The shares of the conductance along [001] weigh each state by its projections on the atoms' spheres, which favour d orbitals.", "layers": 7, "spacings_of_the_top_layers_in_the_bulk_and_here_A": [[2.109, 2.092], [2.109, 2.101], [2.109, 2.112]], "percent_of_the_conductance_by_layer_from_the_top": [["AlRu", 14.8], ["AlRu", 14.0], ["AlRu", 13.9], ["AlRu", 14.7], ["AlRu", 13.9], ["AlRu", 14.0], ["AlRu", 14.8]]}, "structure_in_r²SCAN": {"repeat_A": [[2.983, 0.0, 0.0], [0.0, 4.2186, 0.0]], "currents'_directions": {"[001]": [1.0, 0.0, 0.0], "[1-10]": [0.0, 1.0, 0.0]}, "atoms_A": [["Al", 1.492, 2.109, 7.562], ["Ru", 0.0, 0.0, 7.529], ["Al", 1.492, 0.0, 9.629], ["Ru", 0.0, 2.109, 9.646], ["Al", 1.492, 2.109, 11.74], ["Ru", 0.0, 0.0, 11.736], ["Al", 1.492, 0.0, 13.85], ["Ru", 0.0, 2.109, 13.85], ["Al", 1.492, 2.109, 15.96], ["Ru", 0.0, 0.0, 15.964], ["Al", 1.492, 0.0, 18.071], ["Ru", 0.0, 2.109, 18.054], ["Al", 1.492, 2.109, 20.138], ["Ru", 0.0, 0.0, 20.171]], "their_moments_muB": [-0.01, 0.28, 0.0, 0.06, 0.0, -0.03, 0.0, -0.05, 0.0, -0.03, 0.0, 0.06, -0.01, 0.28]}, "notes_on_the_results": {"doubts": ["It has moments in r²SCAN, unlike the bulk in these runs. r²SCAN tends to overestimate a metal's moments, so they may be too large or spurious.", "The methods differ by over half on the largest moment, which is part of their spread."]}, "run_times": ["r²SCAN relaxation of a bulk crystal, in VASP (2 atoms): 20 s on 16 vCPUs (AMD EPYC).", "r²SCAN bands of a bulk crystal, in VASP (2 atoms): 431 s on 16 vCPUs (Intel Xeon).", "PBEsol relaxation of a bulk crystal, in VASP, 2 runs (2 atoms): 6 to 12 s each on 16 vCPUs (AMD EPYC, Intel Xeon).", "PBEsol bands of a bulk crystal, in VASP (2 atoms): 132 s on 16 vCPUs (Intel Xeon).", "RPBE relaxation of a bulk crystal, in VASP, 2 runs (2 atoms): 7 to 16 s each on 16 vCPUs (AMD EPYC).", "RPBE bands of a bulk crystal, in VASP (2 atoms): 176 s on 16 vCPUs (Intel Xeon).", "PBEsol bands with spin–orbit coupling of a bulk crystal, in VASP (2 atoms): 924 s on 16 vCPUs (AMD EPYC).", "PBEsol relaxation of a film, in VASP, 2 runs (14 atoms): 195 to 574 s each on 16 vCPUs (AMD EPYC, Intel Xeon).", "r²SCAN relaxation of a film, in VASP, 2 runs (14 atoms): 770 to 1,461 s each on 16 vCPUs (AMD EPYC).", "r²SCAN single point of a film, in VASP, 3 runs (14 atoms): 1,028 to 2,389 s each on 16 vCPUs (AMD EPYC).", "r²SCAN bands of a film, in VASP (14 atoms): 4,751 s on 16 vCPUs (AMD EPYC).", "r²SCAN single point of a bulk crystal, in VASP (2 atoms): 220 s on 16 vCPUs (AMD EPYC).", "PBEsol bands of a film, in VASP (14 atoms): 1,986 s on 16 vCPUs (AMD EPYC).", "PBEsol single point of a film, in VASP (14 atoms): 537 s on 16 vCPUs (AMD EPYC).", "PBEsol single point of a bulk crystal, in VASP (2 atoms): 42 s on 16 vCPUs (AMD EPYC).", "RPBE bands of a film, in VASP (14 atoms): 1,102 s on 16 vCPUs (AMD EPYC).", "RPBE single point of a film, in VASP (14 atoms): 490 s on 16 vCPUs (AMD EPYC).", "RPBE single point of a bulk crystal, in VASP (2 atoms): 80 s on 16 vCPUs (AMD EPYC).", "PBEsol bands with spin–orbit coupling of a film, in VASP (14 atoms): 2,836 s on 16 vCPUs (AMD EPYC)."]}